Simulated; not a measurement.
{"formula": "In4SbAs3", "space_group": "P-43m", "property": "electric field gradients and quadrupole couplings", "method": {"name": "r²SCAN+rVV10", "program": "dft", "known_error": "In our tests on 74 crystals, 83 quadrupole couplings of various elements lay typically 10% from the measured ones, and within 25% four times in five, though small ones can be far off."}, "notes": ["The gradients are for atoms at rest. Vzz is the tensor's principal value of largest size. A coupling is the size of eQVzz/h, for the isotope's tabulated quadrupole moment Q (Stone, IAEA, INDC(NDS)-0833, 2021).", "Spin–orbit coupling is left out, which can move the gradients at and beside In and Sb. In our tests it moved some heavy elements' by next to nothing, and Bi's in Bi₂Se₃ by over half."], "caution": "Some of these results are doubtful; see the notes after them.", "values": {"sites": {"In": {"Vzz_1e21_V_per_m2": -0.82, "asymmetry": 0.0, "isotope": "115In", "quadrupole_coupling_size_MHz": 15.3, "highest_NQR_line_MHz": 2.55}, "Sb": {"Vzz_1e21_V_per_m2": 0.0}, "As": {"Vzz_1e21_V_per_m2": 3.03, "asymmetry": 0.0, "Vzz_axis": "along ⟨100⟩", "isotope": "75As", "quadrupole_coupling_size_MHz": 22.8, "highest_NQR_line_MHz": 11.4}}}, "structure": {"cell": {"a": 6.195}, "sites": [["In", "4e", 0.2582, 0.2582, 0.2582], ["Sb", "1a", 0, 0, 0], ["As", "3c", 0, 0.5, 0.5]], "relaxed_in": "r²SCAN+rVV10", "starting_structure": "an ordered model of a disordered alloy, made by putting other elements into a structure from the Materials Project or the Crystallography Open Database and relaxing it with the learned potential PET-OMat"}, "ground_state": {"method": "r²SCAN+rVV10", "program": "dft", "energy_above_hull_meV_per_atom": 18, "magnetic_order": "none"}, "notes_on_the_results": {"notes": ["Among the atoms of As, Vzz lies along 3 different directions.", "By Löwdin's projections, As's p orbital along the axis of Vzz holds 1.22 electrons, and the two across it 1.26 each on average. These counts move charge from anions to cations, so they compare only between sites with like neighbours, and to about 0.03 electron. In our tests an imbalance of under 0.2 electron followed the gradient poorly.", "At In, a coarser mesh of k-points may change the gradient by up to a quarter, or by 0.04 × 10²¹ V/m² where it is small.", "The remaining notes are on the crystal's structure and ground state.", "The ground state's bands, in r²SCAN+rVV10, touch or overlap only slightly, and that functional can close a real gap."]}, "run_times": {"this_property": ["r²SCAN+rVV10 single point with electric field gradients (8 atoms, 13×13×13 k-mesh): 11 s on 16 vCPUs (AMD EPYC).", "r²SCAN+rVV10 single point with electric field gradients (8 atoms, 864 k-points): 15 s on 4 vCPUs (AMD EPYC).", "r²SCAN+rVV10 single point (8 atoms, 500 k-points): 16 s on 4 vCPUs (AMD EPYC).", "Together these used 5.0 vCPU-minutes."]}}